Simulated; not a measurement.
{"formula": "TiV2Mo5", "space_group": "I4/mmm", "property": "relaxed structure and formation energy", "method": {"name": "r²SCAN", "program": "dft", "known_error": "On alloys and other crystals with few anions or none in our tests, it missed measured formation enthalpies by 0.05 eV per atom and volumes by 1.5% on average. Its competing phases and elements may have used any of our builds. Put on one zero, their energies agreed within 0.13 meV per atom in nine of ten, but about one magnetic run in fifty ended in another state."}, "notes": ["A learned potential took the relaxation's first steps, and DFT finished it. No distortion of lower symmetry was looked for, except any that an order of spins or orbitals brings, so the crystal may be unstable against one.", "The hull is built from a list of measured and predicted phases of these elements, in the same method. Most of those were relaxed by a learned potential and then loosely by DFT, which in a few left the potential's cell as it was.", "In our tests the cohesive energies of 22 transition metals missed by 0.4 eV per atom on average, and a compound carries its elements' errors in proportion.", "The states at the Fermi level are averaged over about 0.1 eV.", "A label such as Mo1 counts that element's sites, in the structure's order.", "The formation energy is relative to ω-Ti (lower in r²SCAN than its usual form), bcc V and bcc Mo.", "Our list of phases has no other structure of this formula, so none was compared."], "values": {"formation_energy_eV_per_atom": -0.095, "energy_above_hull_meV_per_atom": 45, "cohesive_energy_eV_per_atom": 5.37, "band_gap_eV": 0.0, "states_at_fermi_level_per_eV_per_atom": 0.71, "unenhanced_sommerfeld_coefficient_mJ_per_K2_per_mol_of_atoms": 1.67, "density_g_per_cm3": 8.75, "volume_Å3_per_atom": 14.93, "magnetic_order": "none", "dimensions_of_bonding": 3, "is_polar": false, "nearest_neighbours_Å": {"Mo–Mo": 2.69, "Ti–Mo": 2.69, "V–Mo": 2.69}, "neighbours": {"Ti": "10 Mo (8 at 2.69 and 2 at 3.10 Å) and 4 V at 3.10 Å", "V": "10 Mo (8 at 2.69 and 2 at 3.10 Å), 2 Ti at 3.10 Å and 2 V at 3.10 Å", "Mo1": "8 Mo at 2.69 Å, 4 V at 3.10 Å and 2 Ti at 3.10 Å", "Mo2": "8 Mo (2 at 2.69 and 6 at 3.10 Å), 2 Ti at 2.69 Å and 4 V at 2.69 Å"}, "lowest_mixture_of_other_formulas": [{"formula": "V2Mo3", "space_group": "R-3m", "share_of_atoms": 0.625, "formation_energy_eV_per_atom": -0.137, "structure_is_from": "Alexandria"}, {"formula": "TiMo2", "space_group": "I4/mmm", "share_of_atoms": 0.375, "formation_energy_eV_per_atom": -0.147, "structure_is_from": "OQMD"}], "energy_above_that_mixture_meV_per_atom": 45}, "structure": {"cell": {"a": 6.203, "c": 6.207}, "sites": [["Ti", "2a", 0, 0, 0], ["V", "4c", 0, 0.5, 0], ["Mo", "2b", 0, 0, 0.5], ["Mo", "8f", 0.25, 0.25, 0.25]], "relaxed_in": "r²SCAN", "before_relaxation": {"source": "a calculated one from the Alexandria database", "space_group": "I4/mmm", "cell": {"a": 6.234, "c": 6.25}, "sites": [["Ti", "2a", 0, 0, 0], ["V", "4c", 0, 0.5, 0], ["Mo", "2b", 0, 0, 0.5], ["Mo", "8f", 0.25, 0.25, 0.25]]}}, "notes_on_the_results": {"notes": ["No lower state came from starting with parallel or opposed spins."]}, "run_times": {"relaxation_and_ground_state": ["The learned potential PET-OMat, first guess at the structure, which DFT may not use (8 atoms): 7 s on 4 vCPUs (AMD EPYC).", "r²SCAN single point, 16 runs: from 8 s (8 atoms, 256 k-points, light settings) to 23 s (16 atoms, 128 k-points, spin-polarised, light settings) on 4 vCPUs (AMD EPYC), summing to 3.7 min.", "r²SCAN single point, 2 runs (16 atoms, 128 k-points, spin-polarised, light settings): 12 to 13 s each on 16 vCPUs (AMD EPYC).", "r²SCAN relaxation (8 atoms, 7×7×7 k-mesh, 5 steps): 14 s on 4 vCPUs (AMD EPYC).", "r²SCAN single point with band energies (8 atoms, 8×8×8 k-mesh, bands at 163 k-points): 19 s on 4 vCPUs (AMD EPYC).", "Together these used 24 vCPU-minutes."]}}